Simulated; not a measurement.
{"formula": "CaY3Ag4", "space_group": "P4/mmm", "property": "optical response and colour of a metal", "method": {"name": "r²SCAN", "program": "dft", "known_error": "In our tests on 21 metals, its reflectance near 633 nm missed the measured one by 4 percentage points in the median, but by 19 to 28 in copper, TiN and AuAl₂, and in an earlier test by 38 in VN."}, "notes": ["The spectrum is that of independent particles, without local fields or spin–orbit coupling. The free electrons' damping isn't calculated, but taken as 0.1 eV. The transitions between bands are smeared by 0.1 eV, and their lifetimes, which would smooth peaks and dips, are left out.", "A reflectance is a flat surface's at normal incidence, and the colour is that of its mirror reflection in daylight. They and ε are means over polarisations. The film is free-standing and has that mean ε, and the sunlight is AM1.5G. The sphere is far smaller than the wavelength, and a value for a range is a mean over photon energy.", "r²SCAN puts the filled d bands of Ag too high, so any transitions from them begin too low, in a true metal by some tenths of an eV.", "The lowest plasmon is taken as the first energy at which ε₁ rises through zero with an ε₂ under 2, or under 5 if that zero is sharp. The strongest peak of energy loss can lie far higher. Over 8 eV ε₁ often grazes zero, so the plasmon can be many eV wide, and another zero could have counted. Its energy hasn't been tested against measurement."], "caution": "The crystal's structure or ground state is in some doubt; see the notes after the results.", "values": {"unscreened_plasma_energy_of_free_electrons_eV": 4.72, "least_unscreened_plasma_energy_over_polarisations_eV": 4.45, "polarisation_of_plasmon_and_onset": "none, as they are those of the mean ε", "lowest_plasmon_eV": 11.23, "interband_onset_eV": null, "reflectance_percent": {"450 nm": 38, "550 nm": 38, "633 nm": 56, "650 nm": 60}, "permittivity_at_633_nm": {"ε1": -4.4, "ε2": 5.0}, "interband_ε2": {"0.5 eV": 86, "0.75 eV": 47, "1 eV": 18, "1.25 eV": 8.7, "1.5 eV": 6.7, "2 eV": 4.7, "3 eV": 5.3, "5 eV": 4.4}, "plasmonic_quality_−ε1/ε2_at_633_nm": 0.88, "colour_CIELAB": {"L*": 71, "a*": 10, "b*": 5, "C*": 11}, "sunlight_absorbed_by_an_opaque_piece_percent": 36, "daylight_through_a_10_nm_film_percent": 55, "width_of_hyperbolic_range_eV": 0.0, "absorption_of_a_small_sphere_in_water_um2_per_um3": {"400 to 700 nm": 38, "700 to 1350 nm": 6.4}, "mean_interband_ε2_from_800_to_2500_nm": 29}, "structure": {"cell": {"a": 3.633, "c": 14.639}, "sites": [["Ca", "1a", 0, 0, 0], ["Y", "1b", 0, 0, 0.5], ["Y", "2g", 0, 0, 0.2525], ["Ag", "2h", 0.5, 0.5, 0.1355], ["Ag", "2h", 0.5, 0.5, 0.3761]], "relaxed_in": "r²SCAN", "starting_structure": "a guess, made by putting other elements into another crystal's structure, and relaxing or resizing it with learned potentials"}, "ground_state": {"method": "r²SCAN", "program": "dft", "energy_above_hull_meV_per_atom": 7, "magnetic_order": "none"}, "notes_on_the_results": {"notes": ["The free electrons' plasma energy is 4.72 eV (4.9 across c and 4.5 along c). The mean ε₁ first rises through zero at 3.05 eV, but with an ε₂ of 5.3 that is too damped to count as a plasmon. The lowest zero that is sharp, or has little loss, is the plasmon at 11.23 eV.", "Up to 8 eV, the mean ε₂ of the transitions between bands has local peaks of 6.7 at 2.6 eV, 7.0 at 4.3 eV and 6.3 at 6.0 eV. It is already over 1 at 0.3 eV, the lowest energy that is looked at, so no onset is given. A clear window, in which it stays under 1 just above the plasmon, is looked for only where the plasmon lies under 5 eV.", "At 633 nm, depending on the polarisation, it reflects 56% across c and 58% along c, a contrast of 3 points by the unrounded values.", "Between 0.5 and 5 eV, a small sphere of it in water absorbs with its most prominent peak at 2.04 eV, where its cross-section for each volume is 43 μm² per μm³ and ε is −3.1 + 4.7i. By 5 eV that cross-section has risen further, to 84. The sphere's plasmon needs ε₁ near −3.5 and a small ε₂.", "From 2.79 eV to 3.07 eV, ε₁ is negative for one polarisation and positive for another, and that is the widest of several such stretches. But to count as hyperbolic it has to be larger in size than ε₂ in both, and no such range is 0.05 eV wide. Within that stretch it comes nearest at 3.03 eV, where ε is −0.24 + 5.1i across c and 0.23 + 5.8i along c.", "The remaining notes are on the crystal's structure and ground state.", "Learned potentials relaxed some other structures of this formula and put them higher, and DFT didn't calculate them, so one may still be lower."]}, "run_times": {"this_property": ["r²SCAN single point with independent-particle optics (8 atoms, 288 k-points, 137 bands, k·p interpolation between the k-points): 72 s on 4 vCPUs (AMD EPYC)."]}}